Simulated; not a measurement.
{"series": "XPS lines: one dangling bond's passivants (at H95, a dangling bond on Si, backed by three N) in a stack of SiO₂ on Si₃N₄, by the passivant", "what_changes": "the passivant. The atom with the hole differs too, as each member says", "about": "These values are gathered from the members' own records, and the series may have further members that aren't given here. A pair of members is compared in the methods that have both. The methods disagree on it if two put it in opposite orders, each by more than any stated margin, and it's otherwise too close to tell if one is within that margin. Signs are counted likewise. A percentage is null where the mean size is within the margin. Agreement between methods doesn't show that they're right.", "quantities": [{"quantity": "the change that the defect makes in an atom's N 1s binding energy, in eV, with the defect in charge 0", "methods_and_checks": ["XPS binding energies by ΔSCF in VASP 6.6.1, with plane waves to 420 eV and PAW potentials, in the screened hybrid HSE06, the meta-GGA r²SCAN and the GGA PBEsol, each self-consistent. A binding energy is the total energy with one core electron taken from one atom, less the ground state's, with the atoms held. The valence electrons relax about the hole. The hole is spherical and has no spin, and the other core electrons are frozen, so there are no multiplets, spin–orbit splittings, satellites or widths. The structures were relaxed beforehand in our DFT code's HSE06. The runs have the one k-point (¼, ¼, ¼). The electron leaves the cell, and the hole's periodic images are removed by this study's own solution of Komsa and Pasquarello's model, with the layers' calculated optical permittivities. That leaves a lone hole at its nearest interface, with the thick layer on each side going on for ever, and with any layer of under 8.5 Å between them as it is. No layer has free carriers. The defect has the lowest form that a search found near its site, from starts that were built by rule or proposed by learned potentials. It's named as it was built, and its bonds show what it became. Only a few of the added and near atoms have a hole. Most near ones were picked for a bond to an added atom or for the largest change of their potential in our DFT code, so they aren't typical. Each charge has the spin that a search for lower electronic states found in our DFT code, and keeps it with the hole. Of the charges that stayed at the defect, those given are up to three that HSE06 has lowest as the Fermi level crosses the gap of amorphous Si₃N₄, with the one at its top, and the neutral one of a bare O vacancy. None under −4 was tried, and those over +4 only for some impurities and added protons. The defect's own images are removed by that model too, with static permittivities, and its cell is lined up with the clean stack at the far atoms. Each binding energy is calculated as a difference from the same line in a gas, and put on an absolute scale by the measured N 1s at 405.56 eV in NH₃ (as given in Huang, J. Chem. Theory Comput., 20, 7990, 2024). A shift uses no measured value. The valence edge of amorphous Si₃N₄ is its bulk's, at the layer's middle in the clean stack, in each functional's own bands, and a crystal's includes spin–orbit coupling. Its distance from this cell's last filled level is our DFT code's, with r²SCAN's for PBEsol. A measurement from the Fermi level is higher by that level's height over the edge. Against measurements, this study's HSE06 values (r²SCAN's at metals) were off on average by 0.32 eV (28.4%) in 55 shifts of atoms at interfaces or defects (with the right sign in 50 of the 51 of 0.3 eV or more), 0.33 eV (12.1%) in 16 shifts between layers (with the right sign in 16 of the 16 of 0.3 eV or more) and 0.42 eV (42% of a typical shift of 1 eV) in 38 lines counted from another element's or from a metal's Fermi level. Our marks are 25% with nine right signs in ten for each of the first two groups, and 0.5 eV for the third. By those, the first misses. Without GeO₂'s values, whose miss led us to change Ge's PAW file, the first group was 0.29 eV (26.6%) off, and the first misses. 49 more measured values have no calculated one. A measured peak's assignment to a bonding is itself often inferred, and some were measured on another shell, as Ga's and Ge's 3d. As a test of the frozen core, HSE06's shifts between gas molecules were set against all-electron ΔSCF in PySCF: N 1s was, on average over 5 shifts, 0.07 eV (2%) off. Each value is one atom's, in one small model, and atoms of one bonding differ by a few tenths of an eV in a glass. The core is frozen but for the hole."], "members": [{"member": "a dangling bond on Si, backed by three N, with Al in place of the Si (built at H95 and Si94), 1.8 Å into the amorphous Si₃N₄ from interface 1: N28, bonded to the added Al, with bonds to two Si and one Al", "HSE06": -0.36, "r²SCAN": -0.36, "PBEsol": -0.35}, {"member": "a dangling bond on Si, backed by three N, with Br (built at H95), 2.6 Å into the amorphous Si₃N₄ from interface 1: N88, 3.1 Å from the defect's centre, with bonds to two Si and one H", "HSE06": -0.4, "r²SCAN": -0.41, "PBEsol": -0.4}, {"member": "a dangling bond on Si, backed by three N, with P in place of the Si (built at H95 and Si94), 2.1 Å into the amorphous Si₃N₄ from interface 1: N33, bonded to the added P, with bonds to two Si and one P", "HSE06": 0.01, "r²SCAN": 0.01, "PBEsol": 0.01}, {"member": "a dangling bond on Si, backed by three N, with P in place of the Si (built at H95 and Si94), 2.1 Å into the amorphous Si₃N₄ from interface 1: N82, bonded to the added P, with bonds to one H, one P and one Si", "HSE06": 0.23, "r²SCAN": 0.23, "PBEsol": 0.22}], "agreement": {"margin": 0.1, "all methods": {"on_each_member's_sign": {"agree": 3, "disagree": 0, "too_close_to_tell": 1}, "on_each_pair's_order": {"agree": 5, "disagree": 0, "too_close_to_tell": 1}}, "r²SCAN against HSE06": {"on_each_member's_sign": {"agree": 3, "disagree": 0, "too_close_to_tell": 1}, "on_each_pair's_order": {"agree": 5, "disagree": 0, "too_close_to_tell": 1}, "mean_difference": -0.0025, "mean_absolute_difference_as_percent_of_the_mean_size": 1.0, "mean_absolute_difference_in_changes_between_members_as_percent_of_their_mean_size": 1.3}, "PBEsol against HSE06": {"on_each_member's_sign": {"agree": 3, "disagree": 0, "too_close_to_tell": 1}, "on_each_pair's_order": {"agree": 5, "disagree": 0, "too_close_to_tell": 1}, "mean_difference": 0.0, "mean_absolute_difference_as_percent_of_the_mean_size": 2.0, "mean_absolute_difference_in_changes_between_members_as_percent_of_their_mean_size": 2.7}}}, {"quantity": "the change that the defect makes in an atom's Si 2p binding energy, in eV, with the defect in charge 0", "methods_and_checks": ["XPS binding energies by ΔSCF in VASP 6.6.1, with plane waves to 420 eV and PAW potentials, in the screened hybrid HSE06, the meta-GGA r²SCAN and the GGA PBEsol, each self-consistent. A binding energy is the total energy with one core electron taken from one atom, less the ground state's, with the atoms held. The valence electrons relax about the hole. The hole is spherical and has no spin, and the other core electrons are frozen, so there are no multiplets, spin–orbit splittings, satellites or widths. The structures were relaxed beforehand in our DFT code's HSE06. The runs have the one k-point (¼, ¼, ¼). The electron leaves the cell, and the hole's periodic images are removed by this study's own solution of Komsa and Pasquarello's model, with the layers' calculated optical permittivities. That leaves a lone hole at its nearest interface, with the thick layer on each side going on for ever, and with any layer of under 8.5 Å between them as it is. No layer has free carriers. The defect has the lowest form that a search found near its site, from starts that were built by rule or proposed by learned potentials. It's named as it was built, and its bonds show what it became. Only a few of the added and near atoms have a hole. Most near ones were picked for a bond to an added atom or for the largest change of their potential in our DFT code, so they aren't typical. Each charge has the spin that a search for lower electronic states found in our DFT code, and keeps it with the hole. Of the charges that stayed at the defect, those given are up to three that HSE06 has lowest as the Fermi level crosses the gap of amorphous Si₃N₄, with the one at its top, and the neutral one of a bare O vacancy. None under −4 was tried, and those over +4 only for some impurities and added protons. The defect's own images are removed by that model too, with static permittivities, and its cell is lined up with the clean stack at the far atoms. Each binding energy is calculated as a difference from the same line in a gas, and put on an absolute scale by the measured Si 2p at 107.3 eV in SiH₄ (as given in Ozaki, arXiv:1607.05544, 2016). A shift uses no measured value. The valence edge of amorphous Si₃N₄ is its bulk's, at the layer's middle in the clean stack, in each functional's own bands, and a crystal's includes spin–orbit coupling. Its distance from this cell's last filled level is our DFT code's, with r²SCAN's for PBEsol. A measurement from the Fermi level is higher by that level's height over the edge. Against measurements, this study's HSE06 values (r²SCAN's at metals) were off on average by 0.32 eV (28.4%) in 55 shifts of atoms at interfaces or defects (with the right sign in 50 of the 51 of 0.3 eV or more), 0.33 eV (12.1%) in 16 shifts between layers (with the right sign in 16 of the 16 of 0.3 eV or more) and 0.42 eV (42% of a typical shift of 1 eV) in 38 lines counted from another element's or from a metal's Fermi level. Our marks are 25% with nine right signs in ten for each of the first two groups, and 0.5 eV for the third. By those, the first misses. Without GeO₂'s values, whose miss led us to change Ge's PAW file, the first group was 0.29 eV (26.6%) off, and the first misses. 49 more measured values have no calculated one. A measured peak's assignment to a bonding is itself often inferred, and some were measured on another shell, as Ga's and Ge's 3d. Of the shifts in the first two groups, Si's 36 were 0.20 eV (10.8%) off. As a test of the frozen core, HSE06's shifts between gas molecules were set against all-electron ΔSCF in PySCF: Si 2p was, on average over 5 shifts, 0.26 eV (12%) too large. Each value is one atom's, in one small model, and atoms of one bonding differ by a few tenths of an eV in a glass. The core is frozen but for the hole."], "members": [{"member": "a dangling bond on Si, backed by three N, with Al in place of the Si (built at H95 and Si94), 1.8 Å into the amorphous Si₃N₄ from interface 1: Si188, 4.9 Å from the defect's centre, with bonds to four N", "HSE06": 0.0, "r²SCAN": -0.01, "PBEsol": 0.0}, {"member": "a dangling bond on Si, backed by three N, with Br (built at H95), 2.6 Å into the amorphous Si₃N₄ from interface 1: Si94, bonded to the added Br, with bonds to three N and one Br", "HSE06": 0.63, "r²SCAN": 0.62, "PBEsol": 0.57}], "agreement": {"margin": 0.1, "all methods": {"on_each_member's_sign": {"agree": 1, "disagree": 0, "too_close_to_tell": 1}, "on_each_pair's_order": {"agree": 1, "disagree": 0}}, "r²SCAN against HSE06": {"on_each_member's_sign": {"agree": 1, "disagree": 0, "too_close_to_tell": 1}, "on_each_pair's_order": {"agree": 1, "disagree": 0}, "mean_difference": -0.01, "mean_absolute_difference_as_percent_of_the_mean_size": 3.2, "mean_absolute_difference_in_changes_between_members_as_percent_of_their_mean_size": 0.0}, "PBEsol against HSE06": {"on_each_member's_sign": {"agree": 1, "disagree": 0, "too_close_to_tell": 1}, "on_each_pair's_order": {"agree": 1, "disagree": 0}, "mean_difference": -0.03, "mean_absolute_difference_as_percent_of_the_mean_size": 9.5, "mean_absolute_difference_in_changes_between_members_as_percent_of_their_mean_size": 9.5}}}]}